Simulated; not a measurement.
{"formula": "Hf2Pd2Ag", "space_group": "P4/mbm", "property": "relaxed structure and formation energy", "method": {"name": "r²SCAN", "program": "dft", "known_error": "On alloys and other crystals with few anions or none in our tests, it missed measured formation enthalpies by 0.05 eV per atom and volumes by 1.5% on average. Its competing phases and elements may have used any of our builds. Put on one zero, their energies agreed within 0.13 meV per atom in nine of ten, but about one magnetic run in fifty ended in another state."}, "notes": ["A learned potential took the relaxation's first steps, and DFT finished it. No distortion of lower symmetry was looked for, except any that an order of spins or orbitals brings, so the crystal may be unstable against one.", "The values with spin–orbit coupling rest on a further run, with no atom moved. All the others leave it out.", "The hull is built from a list of measured and predicted phases of these elements, in the same method. Most of those were relaxed by a learned potential and then loosely by DFT, which in a few left the potential's cell as it was.", "In our tests the cohesive energies of 22 transition metals missed by 0.4 eV per atom on average, and a compound carries its elements' errors in proportion.", "The states at the Fermi level are averaged over about 0.1 eV.", "The formation energy is relative to hcp Hf, fcc Pd (ferromagnetic in r²SCAN, unlike the real metal; the moments lower that metal by about 10 meV per Pd atom) and fcc Ag.", "Our list of phases has no other structure of this formula, so none was compared."], "values": {"formation_energy_eV_per_atom": -0.494, "energy_above_hull_meV_per_atom": 76, "cohesive_energy_eV_per_atom": 5.25, "band_gap_eV": 0.0, "states_at_fermi_level_per_eV_per_atom": 0.69, "unenhanced_sommerfeld_coefficient_mJ_per_K2_per_mol_of_atoms": 1.62, "density_g_per_cm3": 12.23, "volume_Å3_per_atom": 18.4, "magnetic_order": "none", "formation_energy_with_spin_orbit_eV_per_atom": -0.495, "band_gap_with_spin_orbit_eV": 0.0, "states_at_fermi_level_with_spin_orbit_per_eV_per_atom": 0.67, "dimensions_of_bonding": 3, "is_polar": false, "nearest_neighbours_Å": {"Hf–Pd": 2.69, "Pd–Ag": 2.94}, "neighbours": {"Hf": "6 Pd (2 at 2.69 and 4 at 2.79 Å), 4 Ag at 3.23 Å and 2 Hf at 3.27 Å", "Pd": "6 Hf (2 at 2.69 and 4 at 2.79 Å), 1 Pd at 2.77 Å and 2 Ag at 2.94 Å", "Ag": "4 Pd at 2.94 Å, 8 Hf at 3.23 Å and 2 Ag at 3.27 Å"}, "lowest_mixture_of_other_formulas": [{"formula": "HfPdAg", "space_group": "Cmcm", "share_of_atoms": 0.6, "formation_energy_eV_per_atom": -0.493, "structure_is_from": "OQMD"}, {"formula": "HfPd", "space_group": "Cmcm", "share_of_atoms": 0.4, "formation_energy_eV_per_atom": -0.684, "structure_is_from": "the Materials Project"}], "energy_above_that_mixture_meV_per_atom": 76}, "structure": {"cell": {"a": 7.495, "c": 3.274}, "sites": [["Hf", "4g", 0.1685, 0.6685, 0], ["Pd", "4h", 0.3693, 0.8693, 0.5], ["Ag", "2b", 0, 0, 0.5]], "relaxed_in": "r²SCAN", "before_relaxation": {"source": "a calculated one from the Alexandria database", "space_group": "P4/mbm", "cell": {"a": 7.511, "c": 3.315}, "sites": [["Hf", "4g", 0.1699, 0.6699, 0], ["Pd", "4h", 0.3701, 0.8701, 0.5], ["Ag", "2b", 0, 0, 0.5]]}}, "notes_on_the_results": {"notes": ["No lower state came from starting with parallel or opposed spins."]}, "run_times": {"relaxation_and_ground_state": ["The learned potential PET-MAD, first guess at the structure, which DFT may not use (10 atoms): 21 s on 4 vCPUs (AMD EPYC).", "r²SCAN single point, 8 runs (10 atoms): from 14 s (192 k-points, light settings) to 51 s (192 k-points, spin-polarised, light settings) on 4 vCPUs (Intel Xeon), summing to 3.8 min.", "r²SCAN single point, 3 runs (20 atoms, 96 k-points, spin-polarised, light settings): 12 to 29 s each on 16 vCPUs (Intel Xeon), summing to 62 s.", "r²SCAN relaxation, 2 runs (10 atoms): 10 s (275 k-points, 5 steps) and 19 s (500 k-points, 6 steps) on 16 vCPUs (Intel Xeon).", "r²SCAN single point with band energies (10 atoms, 252 k-points, bands at 140 k-points): 23 s on 16 vCPUs (Intel Xeon).", "r²SCAN single point with density of states (10 atoms, 108 k-points, 864-point k-mesh for the density of states): 25 s on 4 vCPUs (Intel Xeon).", "r²SCAN+SOC single point with density of states (10 atoms, 108 k-points, 864-point k-mesh for the density of states): 93 s on 16 vCPUs (Intel Xeon).", "Together these used 73 vCPU-minutes."]}}